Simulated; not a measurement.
{"formula": "Ba6RhIn2", "space_group": "P2_1/c", "property": "Bader charges", "method": {"name": "r²SCAN, with Bader's analysis of the density", "program": "our DFT code", "known_error": "In our tests on over 100 crystals, our DFT code's and VASP's mean charges of an element differed by 0.01 e in the median, and by about 0.3 e at most, in perchlorates, where our DFT code's match a calculation with all the electrons."}, "notes": ["Sites are numbered by element in the order of the structure's list, and are given only where an element's atoms differ by 0.05 e or more.", "A Bader charge is not an oxidation state: in a salt it's usually smaller, and in an alloy it also counts how the atoms share the space.", "Our own script averages the atoms' charges, and gives any maximum of the density on a bond between two like atoms of a non-metal or metalloid to those atoms.", "Electrons between the atoms, as in an electride, count as an atom's unless the density has a maximum there.", "The remaining notes are on the crystal's structure and ground state.", "r²SCAN can give a metal moments that are too large, or that the real one lacks, and can choose the wrong order."], "values": {"mean_charges_e": {"Ba": 0.96, "Rh": -1.73, "In": -1.89}, "charges_of_unlike_sites_e": {"Ba1": 0.93, "Ba2": 0.98, "Ba3": 0.96}, "mean_basin_volumes_Å3": {"Ba": 39.5, "Rh": 37.4, "In": 69.2}, "electrons_outside_the_atoms_per_formula_unit": 0.22}, "structure": {"cell": {"a": 8.119, "b": 8.847, "c": 14.216, "beta": 124.77}, "sites": [["Ba", "4e", 0.1508, 0.0231, 0.2469], ["Ba", "4e", 0.2269, 0.7007, 0.0508], ["Ba", "4e", 0.3555, 0.1773, 0.0492], ["Rh", "2a", 0, 0, 0], ["In", "4e", 0.2759, 0.0867, 0.7487]], "relaxed_in": "r²SCAN", "starting_structure": "a calculated one from the Alexandria database"}, "ground_state": {"method": "r²SCAN", "program": "our DFT code", "energy_above_hull_meV_per_atom": 18, "magnetic_order": "ferromagnetic"}, "notes_on_the_results": {"notes": ["The density has maxima away from the nuclei, whose 0.22 electrons per formula unit belong to no atom."]}, "run_times": {"this_property": ["Our DFT code, r²SCAN single point with Bader charges (18 atoms, 120 k-points, spin-polarised): 97 s on 16 vCPUs (AMD EPYC)."]}}